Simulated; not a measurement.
{"reaction": "[Sn(C₆H₄O₂)(H₂O)₂] + C₆H₄O₂²⁻ ⇌ [Sn(C₆H₄O₂)₂]²⁻ + 2 H₂O", "what": "Binding of C₆H₄O₂²⁻, to give Sn(II) with 2 × catecholate, at a net charge of −2", "ligand": {"name": "catecholate", "as_a_neutral_molecule": "C₆H₆O₂", "SMILES_without_its_movable_protons,_and_with_its_donors_numbered": "[O-:1]c1ccccc1[O-:2]"}, "about": "An equilibrium in water at 25 °C and infinite dilution, of the sort that decides what wet etches, cleans and polishes dissolve and keep in solution. A complex here has one central atom, and is given in its lowest form found, with whatever number of bound waters that has. Ions and ligands are crossed to fill series, so many of these species would really precipitate, polymerise or react further, or form too slowly to be seen, and none of that is considered.", "series": ["Binding of C₆H₄O₂²⁻, to give M(II) with 2 × catecholate, at a net charge of −2", "Binding of L, with a charge of −2, to give Sn(II) with 2 × L, at a net charge of −2", "Binding of C₆H₄O₂²⁻, to give Sn(II) with n × catecholate, at a net charge of +2 − 2n"], "method": {"solvent": "There are two models of the water, both inside a continuum. The fuller one gives each solute 12 explicit outer waters, beyond any that are bound to its centre. The other has no outer waters. The continuum has no hydrogen bonds, and hydrates small or highly charged ions too weakly, so without outer waters a reaction that neutralises charge is often too favourable by many powers of ten.", "structures": "The learned potential OrbMol-v2, with a cheap continuum and corrections from DFT, searched the number of bound waters, the donors, the protons' places, the shape and the conformation. The lowest forms were then relaxed in B3LYP-D4 by PySCF, in C-PCM water with SMD's radii, with def2-SVP on H to F, def2-TZVP on heavier atoms (less the main groups' f functions), and diffuse functions on N, chalcogens and halogens. They were ranked by their free energy in ωB97M-V, the main method, less 8 kJ/mol for each bound water, which is our estimate of its gain from outer waters. The lowest was given outer waters, as were any close second and any likely form with one or two more bound waters, which may last only among outer ones. The lowest of those was then taken, by that method and the potential's vibrations, or by DFT's own where those were in doubt. It's used in every method. The model with no outer waters uses the form from which that cluster was begun, which needn't be its own lowest. Except under its clusters, a species is described below as it is with no outer waters.", "outer_waters": "The learned potential searched about 250 arrangements of the outer waters on that form, and B3LYP-D4 relaxed the whole of the likeliest cluster in which the solute keeps its protons and ligands. Its vibrations are from one-sided differences of DFT's forces, less the potential's estimate of their anharmonic error. A solute X has the chemical potential of X(H₂O)₁₂, less that of (H₂O)₁₂ at a twelfth of the liquid's concentration. One minimum so stands for the liquid's many arrangements. Bound waters may come off as it relaxes, which leaves more than 12 outer ones, and those further ones are subtracted at water's own chemical potential. The solute's conformation isn't searched again among the waters, so it may keep an inner hydrogen bond that they would really open. A free ligand, or an ion with only water's ligands, usually has the mean of two or three independent searches. Any CCSD(T) value with outer waters is ωB97M-V's, plus what CCSD(T) changes in the reaction without them, in which each proton is for this counted as H₃O⁺ less H₂O. There is none if a species has another form among the waters.", "free_energies": "All methods share the terms for nuclear motion: a rigid rotor with B3LYP-D4's unscaled harmonic vibrations, from differences of its forces, with Grimme's free-rotor entropy for modes under about 100 cm⁻¹. Small imaginary wavenumbers, which waters' nearly free turns often give, count as real. The terms include the spin's multiplicity and the symmetry number, which for a complex and its clusters is that of its donors on the nearest ideal polyhedron, halved if it's chiral and its ligand isn't. A linear complex has the whole molecule's, if that is larger. Other forms, conformers and orbital degeneracy aren't counted. Solutes are at 1 mol/L, and water is the pure liquid.", "energies": "Final energies are single points by PySCF, in the def2-TZVPD basis with density fitting, in SMD's continuum of water at 25 °C, with SMD18's radii for Br and I and at least 2 Å for each metal. Elements past Kr have def2's scalar-relativistic core potentials, and there is no other relativity, no spin–orbit coupling and no counterpoise correction. The second continuum is C-PCM, with 1.2 times the van der Waals radii (1.32 Å for H, and at least 2.4 Å for metals) and no surface tensions. The values in a vacuum are on the same structures. There most ions with two or more negative charges don't bind their last electrons, which only the basis holds in.", "water": "With outer waters, a water molecule's chemical potential is the step from (H₂O)₁₂ to (H₂O)₁₃, by the means of about 16 searches of each. Without them, it's that of one molecule in the continuum, at 55.34 mol/L.", "properties": "Charges, spins and Wiberg's bond orders are of ωB97M-V's orbitals in SMD, in intrinsic atomic orbitals that are built on the free atoms' Hartree–Fock orbitals. The frontier levels are that calculation's too, where the lowest empty one is often a diffuse state, and the dipole is about the centre of mass.", "tests": "Of 464 species that were searched again with twice the starts, 13 came out over 14 kJ/mol lower with outer waters, which is 2.5 powers of ten in a constant, and 13 as much higher. The largest fall was 25 kJ/mol. Of 925 searches of outer waters on ions that had several, 1 ended over 25 kJ/mol above their middle one, or the lower of two. Such a stray is left out, but wouldn't be noticed in a complex with a ligand, which nearly always has only one. In 189 reactions with no outer waters, ωB97M-V/def2-QZVPPD was 2.9 kJ/mol from the main method on average (4.2% of their free energies' mean size). In 189 reactions with no outer waters, ωB97M-V by Psi4 was 0.9 kJ/mol from the main method on average (1.3% of their free energies' mean size).", "runs": "The runs below include those on rival forms, whose warnings needn't apply to the forms that are used."}, "results": [{"model": "with 12 outer waters", "equation": "[Sn(C₆H₄O₂)(H₂O)₂] + C₆H₄O₂²⁻ ⇌ [Sn(C₆H₄O₂)₂]²⁻ + 2 H₂O", "known_error": "Against 553 binding constants that were measured, or follow from measured constants, ωB97M-V's values with 12 outer waters were 2.5 powers of ten off on average (50% of their mean size), with a mean error of +1.8. The other methods' average misses were: PBE0-D3(BJ) 3.3, r²SCAN-D4 2.9, CCSD(T) 2.5 (on 131). Between like-charged cases that differ only in the ion or the ligand, the 2741 changes were off by 67% of their measured mean size, and 92% of the 1754 of a power of ten or more had the right sign. Within one oxidation state, the 2708 changes were off by 67% of their measured mean size, and 92% of the 1736 of a power of ten or more had the right sign. The check of ωB97M-V, whose marks were 2 powers of ten, 50% and 85%, was missed. For the 172 with a ligand that we class, like this one, as binding by two donors, the mean error was +2.3, with a standard deviation of 1.8. For the 9 with this case's charges, the mean error was +1.2, with a standard deviation of 2.5. For the 15 with this ion, the mean error was +0.1, with a standard deviation of 3.9. For the 9 with this ligand, the mean error was +2.7, with a standard deviation of 2.2.", "scatter": "Independent searches of one solute's outer waters scatter by about 6 kJ/mol, which here is a standard deviation of about 1.5 in the value.", "log₁₀ K of binding": {"ωB97M-V": 10.4, "PBE0-D3(BJ)": 9.0, "r²SCAN-D4": 8.4}, "agreement": "The 3 methods agree in sign, and span 2.0, or 19% of ωB97M-V's value. They share the structures and the model of the water, whose errors aren't in that spread."}, {"model": "with no outer waters", "equation": "[Sn(C₆H₄O₂)(H₂O)₂] + C₆H₄O₂²⁻ ⇌ [Sn(C₆H₄O₂)₂]²⁻ + 2 H₂O", "known_error": "Against 553 binding constants that were measured, or follow from measured constants, ωB97M-V's values with no outer waters were 9.3 powers of ten off on average (185% of their mean size), with a mean error of +9.3. The other methods' average misses were: PBE0-D3(BJ) 10.0, r²SCAN-D4 10.1, LC-ωPBE-D3(BJ) 10.4, CCSD(T) 9.1 (on 188). Between like-charged cases that differ only in the ion or the ligand, the 2741 changes were off by 121% of their measured mean size, and 93% of the 1754 of a power of ten or more had the right sign. Within one oxidation state, the 2708 changes were off by 120% of their measured mean size, and 93% of the 1736 of a power of ten or more had the right sign. The check of ωB97M-V, whose marks were 2 powers of ten, 50% and 85%, was missed. For the 172 with a ligand that we class, like this one, as binding by two donors, the mean error was +9.8, with a standard deviation of 4.6. For the 9 with this case's charges, the mean error was +9.2, with a standard deviation of 4.6. For the 15 with this ion, the mean error was +10.8, with a standard deviation of 7.8. For the 9 with this ligand, the mean error was +15.7, with a standard deviation of 6.3.", "log₁₀ K of binding": {"ωB97M-V": 20.2, "PBE0-D3(BJ)": 19.6, "r²SCAN-D4": 20.7, "LC-ωPBE-D3(BJ)": 20.5}, "agreement": "The 4 methods agree in sign, and span 1.1, or 5% of ωB97M-V's value. They share the structures and the model of the water, whose errors aren't in that spread.", "in_another_continuum": {"ωB97M-V in C-PCM": 26.9}}], "free_energy's_parts_kJ_per_mol": {"ωB97M-V energy in a vacuum": -375.0, "ωB97M-V SMD solvation": 259.9, "B3LYP-D4 nuclear motion, with spin and symmetry": -0.2, "total with no outer waters": -115.4, "ωB97M-V change to the model with outer waters": 56.0, "total with 12 outer waters": -59.3}, "species": [{"species": "[Sn(C₆H₄O₂)(H₂O)₂]", "spin": "singlet", "coordination_number": 4, "shape": "distorted seesaw", "opposite_each_other": ["H₂O and H₂O"], "bonds_to_the_centre": [{"donor": "phenolic O of C₆H₄O₂", "B3LYP-D4_lengths_Å": [2.125, 2.127], "ωB97M-V_bond_orders": [0.55, 0.55]}, {"donor": "H₂O", "B3LYP-D4_lengths_Å": [2.628, 2.635], "ωB97M-V_bond_orders": [0.19, 0.19]}], "ωB97M-V_charges_e": {"Sn": 1.11, "C₆H₄O₂": -1.32, "H₂O, on average": 0.1}, "most_positive_proton": {"on": "O", "ωB97M-V_charge_e": 0.423, "B3LYP-D4_bond_length_Å": 0.971}, "ωB97M-V_levels_eV": {"highest filled": -7.614, "lowest empty": 0.785}, "ωB97M-V_dipole_D": 6.64, "ωB97M-V_SMD_solvation_energy_kJ_per_mol": -101.3, "B3LYP-D4_zero_point_energy_kJ_per_mol": 349.9, "symmetry_number": 2, "searched": {"relaxations by the learned potential": 176, "constitutions ranked by DFT": 19, "forms that DFT began to relax": 9}, "other_forms": [{"form": "[Sn(C₆H₄O₂)(H₂O)]", "spin": "singlet", "shape": "trigonal pyramidal", "donors": {"phenolic O of C₆H₄O₂": 2, "H₂O": 1}, "free_energy_above_it_with_no_outer_waters_kJ_per_mol": {"ωB97M-V": -5.4, "PBE0-D3(BJ)": -6.8, "r²SCAN-D4": -4.6, "LC-ωPBE-D3(BJ)": -7.4}}, {"form": "[Sn(C₆H₄O₂)]", "spin": "singlet", "shape": "bent", "donors": {"phenolic O of C₆H₄O₂": 2}, "free_energy_above_it_with_no_outer_waters_kJ_per_mol": {"ωB97M-V": 11.1, "PBE0-D3(BJ)": 6.5, "r²SCAN-D4": 13.2, "LC-ωPBE-D3(BJ)": 8.1}}], "forms_compared_with_outer_waters": {"about": "Each is from its own search, and as DFT left it. Their free energies are by ωB97M-V and the learned potential's vibrations, and are unsure by about 10 kJ/mol. ", "forms": [{"form": "[Sn(C₆H₄O₂)(H₂O)₂]", "spin": "singlet", "shape": "seesaw", "donors": {"phenolic O of C₆H₄O₂": 2, "H₂O": 2}, "free_energy_kJ_per_mol": 0}, {"form": "[Sn(C₆H₄O₂)(H₂O)]", "spin": "singlet", "shape": "trigonal pyramidal", "donors": {"phenolic O of C₆H₄O₂": 2, "H₂O": 1}, "free_energy_kJ_per_mol": 14}]}, "its_clusters_with_outer_waters": [{"hydrogen_bonds_given_to_the_outer_waters": 4, "hydrogen_bonds_taken_from_them": 5, "ωB97M-V_charge_on_them_e": -0.04, "B3LYP-D4_bonds_to_the_centre_Å": {"phenolic O of C₆H₄O₂": [2.163, 2.167], "H₂O": [2.502, 2.649]}, "ωB97M-V_chemical_potential_less_that_with_no_outer_waters_kJ_per_mol": -9.7}]}, {"species": "C₆H₄O₂²⁻", "spin": "singlet", "ωB97M-V_most_negative_donor's_charge_e": -0.92, "ωB97M-V_levels_eV": {"highest filled": -6.271, "lowest empty": 1.374}, "ωB97M-V_dipole_D": 12.17, "ωB97M-V_SMD_solvation_energy_kJ_per_mol": -926.7, "B3LYP-D4_zero_point_energy_kJ_per_mol": 218.0, "symmetry_number": 2, "searched": {"relaxations by the learned potential": 132, "constitutions ranked by DFT": 1, "forms that DFT began to relax": 3}, "its_clusters_with_outer_waters": [{"hydrogen_bonds_given_to_the_outer_waters": 0, "hydrogen_bonds_taken_from_them": 6, "ωB97M-V_charge_on_them_e": -0.68, "ωB97M-V_chemical_potential_less_that_with_no_outer_waters_kJ_per_mol": -67.7}, {"hydrogen_bonds_given_to_the_outer_waters": 0, "hydrogen_bonds_taken_from_them": 6, "ωB97M-V_charge_on_them_e": -0.68, "ωB97M-V_chemical_potential_less_that_with_no_outer_waters_kJ_per_mol": -67.4}, {"hydrogen_bonds_given_to_the_outer_waters": 0, "hydrogen_bonds_taken_from_them": 6, "ωB97M-V_charge_on_them_e": -0.65, "ωB97M-V_chemical_potential_less_that_with_no_outer_waters_kJ_per_mol": -65.4}]}, {"species": "[Sn(C₆H₄O₂)₂]²⁻", "spin": "singlet", "coordination_number": 4, "shape": "distorted seesaw", "bonds_to_the_centre": [{"donor": "phenolic O of C₆H₄O₂", "B3LYP-D4_lengths_Å": [2.18, 2.18, 2.303, 2.305], "ωB97M-V_bond_orders": [0.47, 0.47, 0.37, 0.37]}], "ωB97M-V_charges_e": {"Sn": 0.95, "C₆H₄O₂, on average": -1.48}, "ωB97M-V_levels_eV": {"highest filled": -7.028, "lowest empty": 1.058}, "ωB97M-V_dipole_D": 0.29, "ωB97M-V_SMD_solvation_energy_kJ_per_mol": -706.5, "B3LYP-D4_zero_point_energy_kJ_per_mol": 449.8, "symmetry_number": 1.0, "searched": {"relaxations by the learned potential": 264, "constitutions ranked by DFT": 29, "forms that DFT began to relax": 9}, "other_forms": [{"form": "[Sn(C₆H₄O₂)₂(H₂O)]²⁻", "spin": "singlet", "shape": "seesaw", "donors": {"phenolic O of C₆H₄O₂": 3, "H₂O": 1}, "free_energy_above_it_with_no_outer_waters_kJ_per_mol": {"ωB97M-V": 27.1, "PBE0-D3(BJ)": 28.4, "r²SCAN-D4": 27.9, "LC-ωPBE-D3(BJ)": 27.2}}], "B3LYP-D4_harmonic_wavenumbers_cm⁻¹": "17 49 62 90 156 163 177 198 207 216 233 310 320 454 467 475 477 513 519 584 588 597 600 608 614 751 752 757 758 794 798 861 862 872 872 931 932 973 974 1044 1044 1105 1106 1140 1141 1227 1227 1273 1281 1287 1290 1354 1354 1467 1468 1509 1512 1607 1607 1616 1616 3155 3155 3161 3161 3171 3171 3184 3184", "B3LYP-D4_atoms_Å": "Sn 0.000 0.000 0.000; O -1.128 -0.342 -1.834; C -2.441 -0.066 -1.781; C -3.308 -0.354 -2.844; C -4.680 -0.062 -2.760; C -5.195 0.522 -1.601; C -4.340 0.819 -0.526; C -2.963 0.542 -0.590; O -2.113 0.824 0.397; H -2.892 -0.815 -3.745; H -5.337 -0.296 -3.602; H -6.261 0.753 -1.524; H -4.734 1.279 0.385; O -0.861 -1.767 0.942; C -0.395 -2.953 0.517; C -0.938 -4.168 0.955; C -0.437 -5.396 0.490; C 0.620 -5.412 -0.423; C 1.177 -4.203 -0.872; C 0.696 -2.963 -0.416; O 1.207 -1.793 -0.800; H -1.766 -4.141 1.669; H -0.877 -6.332 0.846; H 1.019 -6.361 -0.791; H 2.007 -4.206 -1.585", "its_clusters_with_outer_waters": [{"hydrogen_bonds_given_to_the_outer_waters": 0, "hydrogen_bonds_taken_from_them": 7, "ωB97M-V_charge_on_them_e": -0.58, "B3LYP-D4_bonds_to_the_centre_Å": {"phenolic O of C₆H₄O₂": [2.173, 2.21, 2.317, 2.337]}, "ωB97M-V_chemical_potential_less_that_with_no_outer_waters_kJ_per_mol": -38.6}], "the_first_cluster's_B3LYP-D4_atoms_Å": "Sn 0.000 0.000 0.000; O -1.173 -0.497 -1.805; C -2.505 -0.251 -1.755; C -3.331 -0.451 -2.867; C -4.711 -0.207 -2.785; C -5.268 0.240 -1.585; C -4.448 0.449 -0.466; C -3.067 0.212 -0.532; O -2.242 0.422 0.507; H -2.881 -0.802 -3.799; H -5.343 -0.369 -3.663; H -6.342 0.433 -1.512; H -4.872 0.803 0.478; O -0.462 -1.969 0.797; C 0.247 -3.006 0.316; C -0.039 -4.333 0.667; C 0.719 -5.392 0.142; C 1.769 -5.129 -0.741; C 2.063 -3.806 -1.107; C 1.313 -2.740 -0.594; O 1.548 -1.456 -0.925; H -0.863 -4.526 1.358; H 0.481 -6.420 0.428; H 2.365 -5.949 -1.151; H 2.879 -3.587 -1.800; O 4.928 -1.213 -2.718; H 4.028 -1.224 -3.124; H 4.732 -1.082 -1.761; O 2.271 -1.134 -3.486; H 1.891 -1.930 -3.928; H 2.000 -1.243 -2.531; O 0.946 -3.326 -4.546; H 0.203 -3.265 -3.891; H 1.410 -4.146 -4.320; O 4.014 -0.776 -0.121; H 3.082 -1.018 -0.381; H 4.271 -1.446 0.530; O -1.076 -3.055 -2.728; H -0.818 -3.581 -1.956; H -1.053 -2.119 -2.397; O 6.377 0.918 -3.642; H 7.173 0.535 -4.038; H 5.859 0.138 -3.315; O -3.166 0.036 3.019; H -2.877 0.162 2.076; H -2.935 0.891 3.443; O -2.423 2.628 3.895; H -1.556 2.621 4.328; H -2.234 2.844 2.947; O 0.713 3.000 -2.515; H 0.388 3.715 -3.081; H 0.528 2.171 -3.026; O -2.106 2.999 1.202; H -2.154 2.043 0.914; H -1.235 3.303 0.904; O 0.173 0.660 -3.840; H 0.983 0.100 -3.834; H -0.387 0.233 -3.141; O -1.276 -1.992 3.396; H -1.951 -1.277 3.373; H -0.961 -2.032 2.459"}], "run_times": ["a search by a learned potential (OrbMol-v2, with a cheap continuum), with single points and forces by B3LYP-D4 in C-PCM water in PySCF (25 atoms): 480 s on 8 vCPUs (Intel Xeon).", "relaxation of the likeliest forms by B3LYP-D4 in C-PCM water, in PySCF (22 atoms): 634 s on 8 vCPUs (AMD EPYC).", "a search by a learned potential (OrbMol-v2, with a cheap continuum), with single points by B3LYP-D4 in C-PCM water in PySCF, 2 runs (3 to 12 atoms): 18 to 85 s each on 8 vCPUs (AMD EPYC).", "relaxation of the likeliest forms by B3LYP-D4 in C-PCM water, in PySCF, 2 runs (3 to 12 atoms): 17 to 85 s each on 4 vCPUs (AMD EPYC).", "vibrations by B3LYP-D4 in C-PCM water, in PySCF, 2 runs (3 to 12 atoms): 5 to 221 s each on 4 vCPUs (AMD EPYC).", "def2-TZVPD single points in PySCF, in four functionals in SMD water, and in ωB97M-V also in C-PCM and a vacuum, 6 runs (3 to 19 atoms): 11 to 588 s each on 4 vCPUs (AMD EPYC, Intel Xeon).", "vibrations by B3LYP-D4 in C-PCM water, in PySCF, 5 runs (13 to 28 atoms): 145 to 1,555 s each on 16 vCPUs (AMD EPYC).", "a search for forms with more bound waters by a learned potential (OrbMol-v2, with a cheap continuum), with single points by B3LYP-D4 in C-PCM water in PySCF, 2 runs (22 to 28 atoms): 91 to 166 s each on 8 vCPUs (AMD EPYC, Intel Xeon).", "a search of outer waters by a learned potential (OrbMol-v2, with a cheap continuum), 7 runs (48 to 61 atoms): 985 to 1,562 s each on 32 vCPUs (AMD EPYC).", "relaxation with outer waters by B3LYP-D4 in C-PCM water, in PySCF, 6 runs (48 to 58 atoms): 545 to 1,152 s each on 16 vCPUs (AMD EPYC, Intel Xeon).", "def2-TZVPD single points in PySCF, in three functionals in SMD water, 4 runs (52 to 61 atoms): 805 to 1,129 s each on 32 vCPUs (AMD EPYC).", "vibrations with outer waters by B3LYP-D4 in C-PCM water, in PySCF, 11 runs (48 to 61 atoms): 985 to 6,711 s each on 32 vCPUs (AMD EPYC, Intel Xeon).", "def2-TZVPD single points in PySCF, in three functionals in SMD water, 3 runs (48 atoms): 778 to 1,150 s each on 16 vCPUs (AMD EPYC, Intel Xeon).", "a search by a learned potential (OrbMol-v2, with a cheap continuum), with single points and forces by B3LYP-D4 in C-PCM water in PySCF (34 atoms): 1,076 s on 16 vCPUs (AMD EPYC).", "relaxation of the likeliest forms by B3LYP-D4 in C-PCM water, in PySCF (31 atoms): 1,264 s on 16 vCPUs (AMD EPYC).", "def2-TZVPD single points in PySCF, in four functionals in SMD water, and in ωB97M-V also in C-PCM and a vacuum, 3 runs (25 to 28 atoms): 1,247 to 2,065 s each on 8 vCPUs (AMD EPYC, Intel Xeon).", "relaxation with outer waters by B3LYP-D4 in C-PCM water, in PySCF (61 atoms): 2,545 s on 32 vCPUs (Intel Xeon)."]}